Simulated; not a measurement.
{"formula": "Fe3O4", "space_group": "Fd-3m", "property": "the elastic constants, and the bulk, shear and Young's moduli", "method": {"name": "small strains, starting from the crystal as relaxed in BLYP", "program": "our DFT code", "run_in": "BLYP", "as_run": ["Our DFT code strained the relaxed crystal, in BLYP."], "in_general": "The cell is strained slightly along each independent direction, its atoms are relaxed, and the elastic constants are read from the stresses, in the ground state's own method and magnetic order. The moduli are Hill's means for a dense polycrystal at 0 K. They say how a perfect crystal gives at first, and nothing of when it yields or breaks. Our DFT code, VASP or ABINIT gives the forces and stresses, and our own scripts fit the constants to them. Outside our DFT code they also relax the atoms, and they correct VASP's stress for its cutoff.", "caveats": ["The ground state's runs didn't search the filling of the open d or f shell, so a state of lower energy, perhaps with a gap, may have been missed."]}, "notes": ["Our DFT code strained the relaxed crystal, in BLYP."], "structure": {"origin_choice": 2, "cell": {"a": 8.479}, "sites": [["Fe", "8a", 0.125, 0.125, 0.125], ["Fe", "16d", 0.5, 0.5, 0.5], ["O", "32e", 0.2545, 0.2545, 0.2545]], "relaxed_in": "BLYP", "starting_structure": "a measured one from the Crystallography Open Database"}, "values": {"bulk_modulus_in_GPa": 159, "shear_modulus_in_GPa": 56, "Young's_modulus_in_GPa": 151}, "notes_on_the_results": {"notes": ["Elastic constants in GPa (atoms relaxed under strains of about 2%): C₁₁ = 218, C₁₂ = 129, C₄₄ = 65.4.", "A polycrystal, by Hill's mean: bulk modulus 159 GPa, shear modulus 56.1 GPa, Young's modulus 151 GPa, Poisson's ratio 0.34."]}, "run_times": {"this_calculation": ["Our DFT code, BLYP relaxation in a fixed cell for the elastic constants, 3 runs (14 atoms, 12×12×12 k-mesh, spin-polarised): from 20 s (1 step) to 4.0 min (4 steps) on 16 vCPUs, summing to 7.3 min."]}}